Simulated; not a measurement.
{"formula": "HoPt2", "space_group": "Fd-3m", "property": "relaxed structure and ground state", "method": {"name": "r²SCAN0", "program": "our DFT code", "in_general": "The crystal is relaxed with density functional theory in our DFT code, a plane-wave PAW code, using r²SCAN0, a hybrid of r²SCAN with a quarter of exact exchange, with spin. DFT starts from a learned potential's guess (PET-MAD or PET-OMat) where that lies near the starting structure, and from the starting structure too where the guess goes far. A few collinear magnetic orders are tried wherever a moment survives, and the relaxation keeps the starting symmetry unless such an order lowers it. All this is at 0 K, for perfectly ordered crystals, without zero-point energy, spin–orbit coupling, a Hubbard U or long-range dispersion forces. Here r²SCAN relaxes each crystal first and searches its magnetic orders. r²SCAN0 then relaxes it again on a coarser k-mesh, and its energy is corrected to the usual mesh by the change that r²SCAN shows between the two. In HSE06, where we tested it, that leaves an error of about 2 meV per atom in an insulator, and up to 20 in a metal. Where both functionals give a crystal no moments and a gap of over 0.15 eV, and r²SCAN shows that the coarser mesh displaces its structure, that is corrected in the same way.", "caveats": ["Holding 4f in the core can leave false steps in formation energy against La and Lu, which keep it in the valence. We haven't measured them in r²SCAN0. A frozen 4f shell overstates the lanthanides' contraction. In our r²SCAN tests against measured cells, insulators' volumes were typically 2% too large with Pr or Nd and 1 to 2% too small with Dy to Tm, against 0.5% too large with Y, La or Lu.", "Our PAW files hold the 4f electrons of Ho in the core, as those of a trivalent ion, so its 4f moments and levels are left out unless a method treats that shell by name."]}, "notes": ["Ho is calculated as trivalent, with its 4f electrons held in the core, so their moment and levels are left out. Its PAW file is pslibrary's, regenerated by Quantum ESPRESSO 7.5's atomic code with an added f projector that was set by agreement with VASP.", "Holding 4f in the core can leave false steps in formation energy against La and Lu, which keep it in the valence. We haven't measured them in r²SCAN0. A frozen 4f shell overstates the lanthanides' contraction. In our r²SCAN tests against measured cells, insulators' volumes were typically 2% too large with Pr or Nd and 1 to 2% too small with Dy to Tm, against 0.5% too large with Y, La or Lu.", "r²SCAN0 began from r²SCAN's result, and ran on a coarser k-mesh. Its energy is corrected to the usual mesh by the change that r²SCAN shows between the two, which in a metal leaves it uncertain by 5 to 20 meV per atom."], "caution": "Some of these results are doubtful; see the notes after them.", "values": {"volume_Å3_per_atom": 18.09, "density_g_per_cm3": 16.99, "band_gap_eV": 0.0, "magnetic_order_without_4f_moments": "none"}, "structure": {"origin_choice": 2, "cell": {"a": 7.572}, "sites": [["Ho", "8a", 0.125, 0.125, 0.125], ["Pt", "16d", 0.5, 0.5, 0.5]], "relaxed_in": "r²SCAN0", "starting_structure": "a measured one from the Crystallography Open Database", "before_relaxation": {"space_group": "Fd-3m", "origin_choice": 2, "cell": {"a": 7.586}, "sites": [["Ho", "8a", 0.125, 0.125, 0.125], ["Pt", "16d", 0.5, 0.5, 0.5]]}}, "measured": ["Measured at an unlisted temperature: a = 7.586 Å (Transactions of the Metallurgical Society of AIME 236, 1509, 1966; COD 1537883). The relaxed volume is 0.6% smaller."], "notes_on_the_results": {"notes": ["Relaxed HoPt₂: space group Fd-3m, 6 atoms in the primitive cell, 18.09 Å³ per atom, 16.99 g/cm³", "Neighbours: Ho has 12 Pt at 3.14 Å and 4 Ho at 3.28 Å. Pt has 6 Pt at 2.68 Å and 6 Ho at 3.14 Å [icosahedron].", "Formation energy: −1.356 eV per atom, from hcp Ho (space group P6_3/mmc, with weak ferromagnetic 5d moments in r²SCAN0) and fcc Pt (space group Fm-3m; taken without spin, since in our test a weakly magnetic state that lay 0.09 eV per atom lower on a coarse k-mesh couldn't be kept through a relaxation).", "Magnetism: no moments. Ho's 4f moment is left out, since its 4f electrons are held in the core. No lower state with moments came from a search in r²SCAN, or from a start with high spins in r²SCAN0.", "r²SCAN had relaxed the crystal to 18.39 Å³ per atom.", "Band gap (r²SCAN0): none, so it is a metal."], "on_the_method": {"caveats": ["Formation energy: −1.356 eV per atom, from hcp Ho (space group P6_3/mmc, with weak ferromagnetic 5d moments in r²SCAN0) and fcc Pt (space group Fm-3m; taken without spin, since in our test a weakly magnetic state that lay 0.09 eV per atom lower on a coarse k-mesh couldn't be kept through a relaxation)."]}}, "run_times": {"this_calculation": ["The learned potential PET-OMat, first guess at the structure, which DFT may not use (6 atoms): 7 s on 4 vCPUs (AMD EPYC).", "Our DFT code, r²SCAN single point, 11 runs (6 atoms): from 3 s (5×5×5 k-mesh) to 9 s (7×7×7 k-mesh, spin-polarised, light settings) on 4 vCPUs (Intel Xeon), summing to 65 s.", "Our DFT code, r²SCAN single point, 3 runs (12 atoms, spin-polarised, light settings): from 6 s to 19 s (both of those: 256 k-points) on 16 vCPUs, summing to 43 s.", "Our DFT code, r²SCAN relaxation (6 atoms, 7×7×7 k-mesh, 4 steps): 8 s on 4 vCPUs (Intel Xeon).", "Our DFT code, r²SCAN0 single point, 3 runs (6 atoms, 5×5×5 k-mesh): from 23 s to 1.7 min (spin-polarised) on 16 vCPUs (Intel Xeon), summing to 3.5 min.", "Our DFT code, r²SCAN0 relaxation (6 atoms, 5×5×5 k-mesh, 5 steps): 89 s on 16 vCPUs (Intel Xeon).", "Together these used 97 vCPU-minutes."]}}